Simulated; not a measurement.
{"formula": "FeCrF5", "space_group": "P-1", "property": "electric field gradients and quadrupole couplings", "method": {"name": "r²SCAN+U (U = 2.5 eV on Fe and 1 eV on Cr)", "program": "dft", "known_error": "In our tests on 74 crystals, none a known magnet or with a U, 83 quadrupole couplings lay typically 10% from the measured ones, but small ones can be far off, and in four salts with nearly degenerate d orbitals Fe's Mössbauer splittings were mostly 1.6 to 3 times too large."}, "notes": ["The gradients are for atoms at rest. Vzz is the tensor's principal value of largest size. A coupling is the size of eQVzz/h, for the isotope's tabulated quadrupole moment Q (Stone, IAEA, INDC(NDS)-0833, 2021). A site's number counts its element's sites in the structure's order.", "The gradients are those of the magnetic state, whose order, uneven filling of the orbitals or slight distortion can give a site a gradient or an asymmetry that the structure's symmetry forbids. Where it makes a site's atoms differ, the largest is given. An NQR line leaves out the hyperfine field of that order, which would split it.", "The remaining notes are on the crystal's structure and ground state.", "In our tests on five chlorides and bromides, the gap in r²SCAN with a U was up to 1.5 eV too narrow. We have tested no fluoride, whose gap may be several eV too narrow.", "r²SCAN+U can choose the wrong magnetic order, or give one to a crystal that really has none.", "With a U, an order of the d orbitals can distort a crystal far more than it really does."], "caution": "The crystal's structure or ground state is in some doubt; see the notes after the results.", "values": {"sites": {"Fe": {"Vzz_1e21_V_per_m2": 11.2, "asymmetry": 0.61}, "Cr1": {"Vzz_1e21_V_per_m2": -0.48, "asymmetry": 0.43, "Vzz_axis": "at 55° to its shortest bond (to F)", "isotope": "53Cr", "quadrupole_coupling_size_MHz": 1.75, "highest_NQR_line_MHz": 0.904}, "Cr2": {"Vzz_1e21_V_per_m2": 0.6, "asymmetry": 0.57, "Vzz_axis": "at 32° to its shortest bond (to F)", "isotope": "53Cr", "quadrupole_coupling_size_MHz": 2.19, "highest_NQR_line_MHz": 1.15}, "F1": {"Vzz_1e21_V_per_m2": 12.7, "asymmetry": 0.07}, "F2": {"Vzz_1e21_V_per_m2": -8.14, "asymmetry": 0.71}, "F3": {"Vzz_1e21_V_per_m2": 13.0, "asymmetry": 0.11}, "F4": {"Vzz_1e21_V_per_m2": -7.8, "asymmetry": 0.73}, "F5": {"Vzz_1e21_V_per_m2": 12.4, "asymmetry": 0.07}}}, "structure": {"cell": {"a": 5.189, "b": 5.349, "c": 7.392, "alpha": 98.69, "beta": 110.15, "gamma": 106.46}, "sites": [["Fe", "2i", 0.2485, 0.4995, 0.7466], ["Cr", "1a", 0, 0, 0], ["Cr", "1f", 0.5, 0, 0.5], ["F", "2i", 0.1392, 0.7861, 0.8544], ["F", "2i", 0.2178, 0.6739, 0.4923], ["F", "2i", 0.2569, 0.9603, 0.2343], ["F", "2i", 0.2987, 0.3234, 0.0164], ["F", "2i", 0.3128, 0.2063, 0.6038]], "relaxed_in": "r²SCAN+U (U = 2.5 eV on Fe and 1 eV on Cr)", "starting_structure": "a calculated one from the Alexandria database"}, "ground_state": {"method": "r²SCAN+U", "program": "dft", "energy_above_hull_meV_per_atom": 33, "magnetic_order": "ferrimagnetic"}, "notes_on_the_results": {"notes": ["By Löwdin's projections, Cr1's d orbitals hold 4.02 electrons, and dxy + dx²−y² − (dxz + dyz)/2 − dz² is +0.02, with z along the axis of Vzz; Cr2's d orbitals hold 4.03 electrons, and dxy + dx²−y² − (dxz + dyz)/2 − dz² is 0.00, with z along the axis of Vzz. These counts move charge from anions to cations, so they compare only between sites with like neighbours, and to about 0.03 electron. A positive imbalance makes Vzz more positive, but uneven p orbitals, which aren't counted, often outweigh it.", "The remaining notes are on the crystal's structure and ground state.", "The crystal's relaxation moved far from the starting structure.", "The crystal's relaxation began in space group C2/c with 14 atoms in the primitive cell, and didn't keep that symmetry.", "The electrons with a U may settle in several states, and this is the lowest that a search found in this cell."]}, "run_times": {"this_property": ["r²SCAN+U single point with electric field gradients (14 atoms, 245 k-points, spin-polarised): 47 s on 16 vCPUs (AMD EPYC).", "r²SCAN+U single point (14 atoms, 245 k-points, spin-polarised): 60 s on 16 vCPUs (AMD EPYC).", "Together these used 29 vCPU-minutes."]}}